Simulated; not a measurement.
{"formula": "Sr3Cu2O5", "space_group": "Immm", "property": "pair of antisites", "of": {"defect": "Cu and Sr on each other's sites", "charge": 0}, "method": {"name": "r²SCAN supercell, relaxed in a fixed cell", "program": "dft", "known_error": "It wasn't checked against measurement; in our tests larger cells changed it by up to 0.52 eV, and may change it by more where the two atoms aren't neighbours or leave their sites."}, "notes": ["Two nearby atoms of unlike elements, from among Cu and Sr, were exchanged in an antiferromagnetic supercell of 80 atoms that repeats every 10.5 Å, and all atoms were relaxed in the fixed cell.", "Only the neutral defect was calculated, though in a crystal with a gap a charged one may cost less.", "An element's sites are numbered in the order in which the structure lists them.", "The remaining notes are on the crystal's structure and ground state.", "r²SCAN can choose the wrong magnetic order, or give one to a crystal that really has none."], "caution": "The crystal's structure or ground state is in some doubt; see the notes after the results.", "structure": {"cell": {"a": 3.483, "b": 3.917, "c": 20.451}, "sites": [["Sr", "2a", 0, 0, 0], ["Sr", "4i", 0, 0, 0.186], ["Cu", "4i", 0, 0, 0.4043], ["O", "2c", 0.5, 0.5, 0], ["O", "4i", 0, 0, 0.3091], ["O", "4j", 0.5, 0, 0.0954]], "relaxed_in": "r²SCAN", "starting_structure": "a calculated one, made by putting other elements into a structure from the Materials Project or the Crystallography Open Database and relaxing it with the learned potential PET-OMat"}, "values": {"energy_to_exchange_two_nearby_atoms_eV": 3.7}, "ground_state": {"method": "r²SCAN", "program": "dft", "energy_above_hull_meV_per_atom": 3, "magnetic_order": "antiferromagnetic"}, "notes_on_the_results": {"notes": ["The cheapest pair is Cu–Sr2 (3.21 Å), whose exchange takes 3.70 eV.", "The mean distance to the atoms that were nearest to each site goes from 1.96 to 2.34 Å with Sr on Cu's site (4 O, which end at 2.23 to 2.46 Å) and from 2.58 to 2.66 Å with Cu on Sr2's site (7 O, which end at 2.00 to 3.58 Å). Those atoms are each site's nearest before the swap, and needn't be so afterwards. The distances that shorten by 0.4 Å or more, to under 3.6 Å, are 2 Cu–Sr from 3.48 to 2.80 Å, 2 Cu–Sr from 3.70 to 3.18 Å, 2 Cu–O from 2.53 to 2.02 Å, 2 Cu–O from 2.62 to 2.04 Å, 2 O–Sr from 3.99 to 2.97 Å, 2 O–Sr from 4.00 to 3.50 Å and 3 more, which may include new bonds. In all, 1 Cu and 1 Sr move by 0.8 Å.", "The exchanged atoms' moments: Cu +0.5 μB, against +0.5 on its own site. Each is counted in a sphere whose size follows the atom's shortest bond, so part of a change can come from that. The crystal's gap in r²SCAN is 0.94 eV, and the swap leaves no level deep in it, and no free electrons or holes. Its empty levels lie down to about 0.2 eV under the conduction band.", "A learned potential (PET-OMat) gave DFT its first guesses. It also pushed the atoms around this pair to look for other minima, and the lowest that it reached in that way led DFT to a higher form. Also relaxed: Cu–Sr1 (3.27 Å), 0.04 eV higher; Cu–Sr2 (3.21 Å) from a pushed guess, 0.45 eV higher.", "The remaining notes are on the crystal's structure and ground state.", "Without a U, the gap in r²SCAN of a compound with moments on an open d shell can be several times too narrow."]}, "run_times": {"this_property": ["The learned potential PET-OMat, relaxations of a supercell with an antisite pair (80 atoms, 2 defect positions): 48 s on 16 vCPUs (Intel Xeon).", "r²SCAN relaxation in a fixed cell, 4 runs (80 atoms, 12 k-points, spin-polarised): from 1.9 min (5 steps) to 4.9 min (9 steps) on 16 vCPUs (AMD EPYC), summing to 13 min.", "r²SCAN single point, 10 runs (spin-polarised): from 11 s (20 atoms, 48 k-points) to 4.4 min (80 atoms, 36 k-points) on 16 vCPUs (AMD EPYC), summing to 21 min.", "Together these used 9.1 vCPU-hours.", "Its runs, timed or not, include those on the perfect crystal."]}}